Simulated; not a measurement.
{"formula": "Zr3Ni4Bi4", "space_group": "I-42m", "property": "effective masses", "method": {"name": "r²SCAN without spin–orbit coupling or phonons, as the bare bands' conductivity masses, averaged over each edge's carriers at 300 K", "program": "The DFT code and BoltzTraP2 26.3.1", "known_error": "We have no test on the edges of a gap that may lie between d levels, whose masses depend strongly on the functional."}, "notes": ["A carrier's mass is the harmonic mean over directions.", "The distance to the next band is the least at one k-point, among the states within 0.1 eV of the edge.", "Spin–orbit coupling on its heavy atoms can change the masses markedly.", "Coordinates of k are in the reciprocal axes of the conventional cell."], "caution": "The crystal's structure or ground state is in some doubt; see the notes after the results.", "values": {"electron_mass_mₑ": 0.76, "electron_masses_by_direction_mₑ": {"in the ab plane": 0.89, "along c": 0.58}, "electron_density_of_states_mass_mₑ": 1.0, "effective_density_of_conduction_states_at_300_K_per_cm3": 2.6e+19, "conduction_bottom_at": "zone-boundary point k = (0, 0, 1)", "distance_to_the_next_conduction_band_eV": 0.0, "hole_mass_mₑ": 0.7, "hole_masses_by_direction_mₑ": {"in the ab plane": 0.47, "along c": 42}, "hole_density_of_states_mass_mₑ": 2.0, "effective_density_of_valence_states_at_300_K_per_cm3": 7.2e+19, "valence_top_at": "zone-boundary point k = (0.5, 0.5, 0)", "distance_to_the_next_valence_band_eV": 0.14}, "structure": {"cell": {"a": 6.205, "c": 12.228}, "sites": [["Zr", "2a", 0, 0, 0], ["Zr", "4d", 0, 0.5, 0.25], ["Ni", "8i", 0.2345, 0.2345, 0.1301], ["Bi", "4c", 0, 0.5, 0], ["Bi", "4e", 0, 0, 0.2682]], "relaxed_in": "r²SCAN", "starting_structure": "a calculated one from the Open Quantum Materials Database"}, "ground_state": {"method": "r²SCAN", "program": "dft", "energy_above_hull_meV_per_atom": 0, "magnetic_order": "none"}, "notes_on_the_results": {"notes": ["The remaining notes are on the crystal's structure and ground state.", "Spin–orbit coupling narrows the gap in r²SCAN little, if at all. In our tests on such compounds of Pb, Bi or Po, that gap was typically 20 to 30% narrower than HSE06's, which may itself be too wide."]}, "run_times": {"this_property": ["r²SCAN single point with band energies (11 atoms, 5×5×5 k-mesh, bands at 30 k-points): 34 s on 4 vCPUs (AMD EPYC).", "r²SCAN single point with band energies, 5 runs (11 atoms, 5×5×5 k-mesh): from 21 s (bands at 190 k-points) to 48 s (bands at 320 k-points) on 16 vCPUs (AMD EPYC), summing to 2.5 min.", "BoltzTraP2, band interpolation and Boltzmann transport (11 atoms, 7 bands, 630 irreducible k-points): 21 s on 4 vCPUs (AMD EPYC).", "Together these used 43 vCPU-minutes."]}}